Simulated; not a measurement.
{"formula": "RbMnNpO6", "space_group": "P312", "property": "magnetocrystalline anisotropy and orbital moments", "method": {"name": "r²SCAN with spin–orbit coupling, in the projected form, self-consistently", "program": "dft", "known_error": "On insulators with first-row d³ or high-spin d⁵ ions in our tests, it missed the measured anisotropy by up to 0.35 meV per magnetic atom. On eight of those in the DFT code, second variation missed by up to 0.13 meV, which was half of that crystal's measured value, and gave the wrong sign for one with a tiny anisotropy. r²SCAN has no unique form for spins that can tilt. On 60 random magnets with small cells, in the DFT code but with older PAW data and coarser k-meshes, the spin–orbit part in its multicollinear form, which we trust less, differed from the projected form's by a median of 21%, and had the other sign for 6."}, "notes": ["These values belong to the calculated collinear order, which may well not be the real one, and another order would have others.", "The anisotropy is for 0 K, and includes the dipolar energy.", "The remaining notes are on the crystal's structure and ground state.", "In our tests on oxides, the gap in r²SCAN with a U missed measured ones by 0.5 eV on average, and was about as often too wide as too narrow.", "With spin–orbit coupling a gap in r²SCAN+U is usually too narrow, so it needn't be nearer the real one than the gap without.", "r²SCAN+U can choose the wrong magnetic order, or give one to a crystal that really has none."], "caution": "Some of these results are doubtful; see the notes after them.", "values": {"anisotropy_constant_MJ_per_m3": -0.14, "anisotropy_energy_meV_per_magnetic_atom": -0.13, "easy_plane_at_right_angles_to": "c", "direction_is_clear_of_the_known_error": false, "field_that_turns_it_out_of_the_plane_T": 1.5, "spin_magnetisation_T": 0.23}, "structure": {"cell": {"a": 5.249, "c": 6.304}, "sites": [["Rb", "1a", 0, 0, 0], ["Mn", "1d", "1/3", "2/3", 0.5], ["Np", "1f", "2/3", "1/3", 0.5], ["O", "6l", 0.0151, 0.385, 0.6678]], "relaxed_in": "r²SCAN+U (U = 1.7 eV on Mn and 1 eV on Np)", "starting_structure": "a calculated one from the Alexandria database"}, "ground_state": {"method": "r²SCAN+U", "program": "dft", "energy_above_hull_meV_per_atom": 125, "magnetic_order": "ferromagnetic", "kind_of_order_is_decided_in_this_method": false}, "notes_on_the_results": {"notes": ["The anisotropy is from self-consistent runs with spin–orbit coupling, which is too strong in a 5f shell for second variation. In r²SCAN, without the coupling, the spin moments within atomic spheres are Mn 2.44, Np 0.10 μB. This calculation leaves out the U, so its moments and gap differ from the ground state's. Without spin–orbit coupling, and on a rough k-mesh, the gap is about 0.9 eV. With the coupling, the narrowest in the self-consistent runs is 0.61 eV.", "The spins come out lying in the plane at right angles to c. Along c they cost 0.130 meV per magnetic atom more, so K = −0.138 MJ/m³. In our tests on insulators semilocal functionals have missed by as much as this K, so which direction is easiest is in some doubt.", "As a magnet it has no easy axis, and so no magnetic hardness.", "None of our tests against measurement had a 5f shell with so small a moment, or none.", "The dipolar part is summed over the spin density of the run without spin–orbit coupling. It leaves out each atom's field on itself, taking an atom to be all the points that lie nearest to it. With touching spheres as the atoms, it would be −0.007 meV per magnetic atom, in place of −0.009.", "In its projected form, r²SCAN sees the spin density only along the direction that is being tested, so a tilt of the spins away from that direction has no exchange field.", "The finest k-mesh has 448 points, with a smearing of 0.05 eV. The directions are compared by their free energies at that smearing. The PAW data and the cutoff, of 594 eV, are the defaults of the DFT code.", "The remaining notes are on the crystal's structure and ground state.", "The magnetic order is undecided, since the lowest states are too close to rank with confidence."]}, "run_times": {"this_property": ["r²SCAN single point, 2 runs (9 atoms, spin-polarised): 6 s (5×5×5 k-mesh) and 8 s (81 k-points) on 8 vCPUs (Intel Xeon).", "NumPy and SciPy, dipolar sum over the spin density: 3 s on 8 vCPUs (Intel Xeon).", "r²SCAN+SOC single point, 4 runs (9 atoms, non-collinear): from 23 s (5×5×5 k-mesh) to 2.7 min (448 k-points) on 8 vCPUs (Intel Xeon), summing to 4.7 min.", "Together these used 40 vCPU-minutes."]}}